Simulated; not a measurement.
{"formula": "Bi4TaO8Cl", "space_group": "P4/mmm", "property": "band gap", "method": {"name": "HSE06, without phonons or spin–orbit coupling, but for the values that name the coupling", "program": "dft", "known_error": "In our tests on 25 oxides of early transition metals to which it gave 2 to 4 eV, HSE06 missed the measured gap, mostly an edge of absorption, by 0.4 eV on average, and was usually too wide."}, "notes": ["The change that spin–orbit coupling makes to the gap is from HSE06 made self-consistent with it.", "The remaining notes are on the crystal's structure and ground state.", "A real form can lie above another if it is made at high pressure or temperature. DFT can also misrank two forms, as r²SCAN puts rutile above anatase, and hcp Co above bcc."], "values": {"band_gap_eV": 2.52, "gap_type": "indirect", "valence_top_at": "X", "conduction_bottom_at": "Γ", "least_direct_gap_eV": 2.83, "least_direct_gap_at": "Γ", "band_gap_with_spin_orbit_eV": 2.28, "least_direct_gap_with_spin_orbit_eV": 2.59}, "structure": {"cell": {"a": 3.876, "c": 14.092}, "sites": [["Bi", "2g", 0, 0, 0.3587], ["Bi", "2h", 0.5, 0.5, 0.1819], ["Ta", "1a", 0, 0, 0], ["O", "2f", 0, 0.5, 0], ["O", "2g", 0, 0, 0.1417], ["O", "4i", 0, 0.5, 0.2827], ["Cl", "1d", 0.5, 0.5, 0.5]], "relaxed_in": "r²SCAN", "starting_structure": "a calculated one from the Materials Project"}, "ground_state": {"method": "r²SCAN", "program": "dft", "energy_above_hull_meV_per_atom": 68, "band_gap_eV": 1.82, "band_gap_with_spin_orbit_eV": 1.56, "magnetic_order": "none"}, "notes_on_the_results": {"notes": ["The remaining notes are on the crystal's structure and ground state.", "The crystal lies 68 meV per atom above another structure of this formula, one from the Materials Project in space group Pbcn."]}, "run_times": {"this_property": ["HSE06 single point with band energies, 2 runs (14 atoms): 8 s (18 k-points, bands at 1 k-point) and 15 s (50 k-points, bands at 4 k-points) on 16 vCPUs (AMD EPYC).", "HSE06+SOC single point with band energies (14 atoms, 18 k-points, bands at 1 k-point): 33 s on 16 vCPUs (AMD EPYC).", "Together these used 15 vCPU-minutes."]}}